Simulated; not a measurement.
{"formula": "MnIn2VCl6", "space_group": "P-1", "property": "Bader charges", "method": {"name": "r²SCAN+U (U = 1.7 eV on Mn and 1 eV on V), with Bader's analysis of the density", "program": "our DFT code", "known_error": "In our tests on over 100 crystals, our DFT code's and VASP's mean charges of an element differed by 0.01 e in the median, and by about 0.3 e at most, in perchlorates, where our DFT code's match a calculation with all the electrons."}, "notes": ["A Bader charge is not an oxidation state: in a salt it's usually smaller, and in an alloy it also counts how the atoms share the space.", "Our own script averages the atoms' charges, and gives any maximum of the density on a bond between two like atoms of a non-metal or metalloid to those atoms.", "The remaining notes are on the crystal's structure and ground state.", "In our tests on five chlorides and bromides, the gap in r²SCAN with a U was up to 1.5 eV too narrow.", "r²SCAN+U can choose the wrong magnetic order, or give one to a crystal that really has none."], "structure": {"cell": {"a": 6.988, "b": 6.99, "c": 7.081, "alpha": 60.52, "beta": 60.49, "gamma": 89.95}, "sites": [["Mn", "1a", 0, 0, 0], ["In", "2i", 0.2458, 0.7449, 0.5003], ["V", "1e", 0.5, 0.5, 0], ["Cl", "2i", 0.2058, 0.2958, 0.0003], ["Cl", "2i", 0.2442, 0.261, 0.4957], ["Cl", "2i", 0.302, 0.8002, 0.9877]], "relaxed_in": "r²SCAN+U (U = 1.7 eV on Mn and 1 eV on V)", "starting_structure": "a calculated one from the Open Quantum Materials Database"}, "values": {"mean_charges_e": {"Mn": 1.49, "In": 0.84, "V": 1.46, "Cl": -0.77}, "mean_basin_volumes_Å3": {"Mn": 11.1, "In": 29.5, "V": 11.5, "Cl": 27.8}}, "ground_state": {"method": "r²SCAN+U", "program": "our DFT code", "energy_above_hull_meV_per_atom": 31, "magnetic_order": "ferromagnetic"}, "notes_on_the_results": {"notes": ["The remaining notes are on the crystal's structure and ground state.", "The crystal's relaxation began in space group R-3 with 10 atoms in the primitive cell, and didn't keep that symmetry."]}, "run_times": {"this_property": ["Our DFT code, r²SCAN+U single point with Bader charges (20 atoms, 108 k-points, spin-polarised): 1.8 min on 16 vCPUs (Intel Xeon)."]}}